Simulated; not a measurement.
{"series": "The intrinsic stacking fault on (1 1 1) in fcc Ru, by normal strain", "what_changes": "the normal strain", "about": "These values are gathered from the members' own records, and the series may have further members that aren't given here. A pair of members is compared in the methods that have both. The methods disagree on it if two put it in opposite orders, each by more than any stated margin, and it's otherwise too close to tell if one is within that margin. Signs are counted likewise. A percentage is null where the mean size is within the margin. Agreement between methods doesn't show that they're right.", "quantities": [{"quantity": "the fault's energy, in mJ/m²", "methods_and_checks": [{"for": ["−3% of normal strain", "+3% of normal strain"], "about": "r²SCAN relaxed a member in the DFT code, with plane waves and PAW, and any other functional is a single point on that structure, scaled to its own volume but for HSE06 and TASK. The strain lies along the normal, with the plane's lattice held. Every functional's energy is at r²SCAN's constant normal stress, and counts the work done against that, which is most of the strain's effect, so their agreement on it says little. Against measured intrinsic faults in eight fcc metals, three of them from compilations, the median error was 7% (11 mJ/m²) in r²SCAN, 9% in PBEsol and 21% in RPBE. Other stackings weren't checked, nor any hcp metal but Co. The effect of strain or of carriers hasn't been checked against measurements."}, {"for": ["none"], "about": "r²SCAN relaxed a member in the DFT code, with plane waves and PAW, and any other functional is a single point on that structure, scaled to its own volume but for HSE06 and TASK. Against measured intrinsic faults in eight fcc metals, three of them from compilations, the median error was 7% (11 mJ/m²) in r²SCAN, 9% in PBEsol and 21% in RPBE. Other stackings weren't checked, nor any hcp metal but Co."}], "members": [{"member": "−3% of normal strain", "r2SCAN": -829.0, "PBEsol": -796.0, "RPBE": -754.0, "LDA": -810.0}, {"member": "none", "r2SCAN": -611.0, "PBEsol": -586.0, "RPBE": -535.0, "LDA": -602.0}, {"member": "+3% of normal strain", "r2SCAN": -429.0, "PBEsol": -411.0, "RPBE": -353.0, "LDA": -429.0}], "agreement": {"margin": 2.0, "all methods": {"on_each_member's_sign": {"agree": 3, "disagree": 0}, "on_each_pair's_order": {"agree": 3, "disagree": 0}}, "PBEsol against r2SCAN": {"on_each_member's_sign": {"agree": 3, "disagree": 0}, "on_each_pair's_order": {"agree": 3, "disagree": 0}, "mean_difference": 25.3, "mean_absolute_difference_as_percent_of_the_mean_size": 4.1, "mean_absolute_difference_in_changes_between_members_as_percent_of_their_mean_size": 3.7}, "RPBE against r2SCAN": {"on_each_member's_sign": {"agree": 3, "disagree": 0}, "on_each_pair's_order": {"agree": 3, "disagree": 0}, "mean_difference": 75.7, "mean_absolute_difference_as_percent_of_the_mean_size": 12.1, "mean_absolute_difference_in_changes_between_members_as_percent_of_their_mean_size": 0.2}, "LDA against r2SCAN": {"on_each_member's_sign": {"agree": 3, "disagree": 0}, "on_each_pair's_order": {"agree": 3, "disagree": 0}, "mean_difference": 9.33, "mean_absolute_difference_as_percent_of_the_mean_size": 1.5, "mean_absolute_difference_in_changes_between_members_as_percent_of_their_mean_size": 4.7}}}]}